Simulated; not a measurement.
{"formula": "K3Pu2TiS6", "space_group": "C2/m", "property": "orbital make-up of the electronic states", "method": {"name": "r²SCAN, with Löwdin's projections of the states", "program": "our DFT code", "known_error": "In our tests on 61 crystals, our DFT code and VASP agreed within 0.05 eV on a centre and 1 point on a share nine times in ten, but another choice of orbitals often changes a share by 10 to 60% of itself, and typically moves a centre by 0.1 eV, or by 0.3 for an early metal's d and 0.7 for a metal's p."}, "notes": ["Our DFT code projects the states on free atoms' orbitals, made orthogonal by Löwdin's method, and our own script averages over energy, so counts and shares are approximate.", "A shell's centre is the mean energy of the middle 80% of its filled states, over all its element's atoms, and its marks are the means around their 10% and 90% points. Its count includes its share of the bonds, so a formally empty shell has one too.", "Energies are from the valence-band top, and states are counted down to −12 eV, or −17 for K 3p, Pu 6d, Ti 3d and S 3p. A shell may have gaps between its marks, so its centre is a mean and needn't be a level. Weight in a distant band can pull a mark far out, and the centre too.", "In reality the 5f states of Pu are much changed by spin–orbit coupling and by correlation, which are left out, so their figures are only a rough guide.", "The shares of the highest filled and the lowest empty state are means over any states that are degenerate with them. Those within 0.3 eV can differ, since a flatter band nearby can outweigh that state.", "The rest of the states lies in shells that aren't named, such as most elements' outer s, or in no orbital, as between the atoms. Most metals' empty p shells aren't projected on, so their neighbours' counts and shares take in part of that weight.", "The d shell of Pu is wide enough to take in part of the neighbours' states, so its weight in the filled states can be too high.", "The remaining notes are on the crystal's structure and ground state.", "A partly filled 5f shell has several states in r²SCAN, and a calculation can end in one that is up to 0.1 eV per atom above the lowest, with another gap and another ranking of the magnetic orders.", "r²SCAN puts the filled 5f levels of plutonium too high and the empty ones too low, so the real gap may be much wider than r²SCAN's.", "The ground state's two gaps alone don't show whether spin–orbit coupling has inverted the bands.", "With spin–orbit coupling a gap in r²SCAN is usually too narrow, unless the bands are inverted, so it needn't be nearer the real one than the gap without.", "r²SCAN can choose the wrong magnetic order, or give one to a crystal that really has none."], "caution": "The crystal's structure or ground state is in some doubt; see the notes after the results.", "values": {"filled_shells": {"K 3p": {"electrons_per_atom": 6.0, "centre_eV": -14.55, "lower_mark_eV": -14.7, "upper_mark_eV": -14.3}, "Pu 6d": {"electrons_per_atom": 2.0, "centre_eV": null, "lower_mark_eV": null, "upper_mark_eV": -2.5}, "Pu 5f": {"electrons_per_atom": 5.3, "centre_eV": -0.79, "lower_mark_eV": -2.3, "upper_mark_eV": -0.2}, "Ti 3d": {"electrons_per_atom": 2.5, "centre_eV": -2.35, "lower_mark_eV": -5.7, "upper_mark_eV": 0.0}, "S 3p": {"electrons_per_atom": 4.8, "centre_eV": -3.1, "lower_mark_eV": -4.3, "upper_mark_eV": -2.1}}, "shares_within_0.3_eV_of_the_valence_band_top_percent": {"Pu 5f": 71, "Ti 3d": 21, "S 3p": 6, "Pu 6d": 1, "the rest": 1}, "shares_within_0.3_eV_of_the_conduction_band_bottom_percent": {"Pu 5f": 56, "Ti 3d": 32, "S 3p": 5, "Pu 6d": 4, "the rest": 3}, "shares_of_the_highest_filled_state_percent": {"Ti 3d": 62, "Pu 5f": 26, "S 3p": 7, "Pu 6d": 3, "the rest": 3}, "shares_of_the_lowest_empty_state_percent": {"Ti 3d": 59, "Pu 6d": 16, "Pu 5f": 8, "S 3p": 7, "the rest": 9}, "other_spins_edge_below_the_valence_band_top_eV": 1.8, "other_spins_edge_above_the_conduction_band_bottom_eV": 0.57, "top_and_bottom_have_opposite_spins": false}, "structure": {"cell": {"a": 6.924, "b": 12.059, "c": 7.65, "beta": 107.89}, "sites": [["K", "2a", 0, 0, 0], ["K", "4g", 0, 0.3308, 0], ["Pu", "4h", 0, 0.1654, 0.5], ["Ti", "2d", 0, 0.5, 0.5], ["S", "4i", 0.2547, 0, 0.7], ["S", "8j", 0.2196, 0.3458, 0.6972]], "relaxed_in": "r²SCAN", "starting_structure": "a calculated one from the Alexandria database"}, "ground_state": {"method": "r²SCAN", "program": "our DFT code", "energy_above_hull_meV_per_atom": 39, "magnetic_order": "ferromagnetic", "kind_of_order_is_decided_in_this_method": false}, "notes_on_the_results": {"notes": ["Part of Pu 6d lies far down, among the s bands, which pull its lower mark down to −12.9 eV, and can pull its centre too, which comes out at −5.39 eV, so neither is given as a value.", "The highest energy at which K 3p holds most of the states is −14.41 eV, and the next band begins 0.80 eV above that.", "The remaining notes are on the crystal's structure and ground state.", "The ground state's moments on plutonium are the spins alone, without the orbital moments that spin–orbit coupling brings. The real moments on plutonium, and their order, may be quite different, or they may vanish.", "The magnetic order is undecided, since an order that lay near or below parallel spins in rougher runs has no final run on this structure.", "A distortion to a lower symmetry strains the crystal by up to 0.6% and shifts atoms by up to 0.05 Å, which is averaged out in the structure that is given."]}, "run_times": {"this_property": ["Our DFT code, r²SCAN single point with density of states (48 atoms, 36 k-points, 210-point k-mesh for the density of states, spin-polarised): 39 min on 16 vCPUs (Intel Xeon)."]}}